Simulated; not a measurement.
{"formula": "Tl2Sr2US6", "space_group": "C2/m", "property": "orbital make-up of the electronic states", "method": {"name": "r²SCAN+rVV10, with Löwdin's projections of the states", "program": "our DFT code", "known_error": "In our tests on 61 crystals, our DFT code and VASP agreed within 0.05 eV on a centre and 1 point on a share nine times in ten, but another choice of orbitals often changes a share by 10 to 60% of itself, and typically moves a centre by 0.1 eV, or by 0.3 for an early metal's d and 0.7 for a metal's p."}, "notes": ["Our DFT code projects the states on free atoms' orbitals, made orthogonal by Löwdin's method, and our own script averages over energy, so counts and shares are approximate.", "A shell's centre is the mean energy of the middle 80% of its filled states, over all its element's atoms, and its marks are the means around their 10% and 90% points. Its count includes its share of the bonds, so a formally empty shell has one too.", "Energies are from the valence-band top, and states are counted down to −12 eV, or −17 for Tl 6s, Tl 6p, U 6d and S 3p. A shell may have gaps between its marks, so its centre is a mean and needn't be a level. Weight in a distant band can pull a mark far out, and the centre too.", "In reality the 5f states of U are much changed by spin–orbit coupling and by correlation, which are left out, so their figures are only a rough guide.", "The shares of the highest filled and the lowest empty state are means over any states that are degenerate with them. Those within 0.3 eV can differ, since a flatter band nearby can outweigh that state.", "The rest of the states lies in shells that aren't named, such as most elements' outer s, or in no orbital, as between the atoms. Most metals' empty p shells aren't projected on, so their neighbours' counts and shares take in part of that weight.", "The empty d shell of Sr is projected on for the shares, and not for the counts.", "The d shells of Sr and U are wide enough to take in part of the neighbours' states, so their weight in the filled states can be too high.", "These states are calculated without spin–orbit coupling, which would split Tl 6p.", "The remaining notes are on the crystal's structure and ground state.", "The gap in r²SCAN+rVV10 is typically 20 to 30% too narrow, by our tests.", "With spin–orbit coupling a gap in r²SCAN+rVV10 is usually too narrow, so it needn't be nearer the real one than the gap without."], "values": {"filled_shells": {"Tl 6s": {"electrons_per_atom": 1.9, "centre_eV": -3.58, "lower_mark_eV": -4.9, "upper_mark_eV": -0.3}, "Tl 6p": {"electrons_per_atom": 0.9, "centre_eV": null, "lower_mark_eV": null, "upper_mark_eV": -1.0}, "U 6d": {"electrons_per_atom": 3.0, "centre_eV": null, "lower_mark_eV": null, "upper_mark_eV": -1.4}, "U 5f": {"electrons_per_atom": 2.7, "centre_eV": -0.97, "lower_mark_eV": -2.0, "upper_mark_eV": -0.2}, "S 3p": {"electrons_per_atom": 4.7, "centre_eV": -1.49, "lower_mark_eV": -3.0, "upper_mark_eV": -0.5}}, "shares_within_0.3_eV_of_the_valence_band_top_percent": {"S 3p": 62, "U 5f": 16, "Tl 6s": 15, "Sr 4d": 2, "U 6d": 1, "Tl 6p": 1, "the rest": 3}, "shares_within_0.3_eV_of_the_conduction_band_bottom_percent": {"U 5f": 98, "Sr 4d": 1}, "shares_of_the_highest_filled_state_percent": {"S 3p": 46, "U 5f": 32, "Tl 6s": 18, "Sr 4d": 1, "the rest": 2}, "shares_of_the_lowest_empty_state_percent": {"U 5f": 97, "Sr 4d": 2, "Tl 6p": 1}}, "structure": {"cell": {"a": 7.302, "b": 12.4, "c": 7.571, "beta": 108.97}, "sites": [["Tl", "4g", 0, 0.1719, 0], ["Sr", "4h", 0, 0.3353, 0.5], ["U", "2c", 0, 0, 0.5], ["S", "4i", 0.2147, 0, 0.2876], ["S", "8j", 0.2143, 0.1463, 0.7032]], "relaxed_in": "r²SCAN+rVV10", "starting_structure": "a calculated one from the Alexandria database"}, "ground_state": {"method": "r²SCAN+rVV10", "program": "our DFT code", "energy_above_hull_meV_per_atom": 61, "magnetic_order": "none"}, "notes_on_the_results": {"notes": ["Part of Tl 6p lies far down, among the s bands, which pull its lower mark down to −11.3 eV, and can pull its centre too, which comes out at −3.59 eV, so neither is given as a value.", "Part of U 6d lies far down, among the s bands, which pull its lower mark down to −11.5 eV, and can pull its centre too, which comes out at −4.19 eV, so neither is given as a value."]}, "run_times": {"this_property": ["Our DFT code, r²SCAN+rVV10 single point with density of states, 2 runs (11 atoms, 4×4×4 k-mesh, 648-point k-mesh for the density of states): 52 to 58 s each on 16 vCPUs (Intel Xeon).", "Of these, the runs added for the analysis of the shells (methods run: r²SCAN+rVV10) used 15 vCPU-minutes.", "Of these, the runs added for the analysis of the band edges (methods run: r²SCAN+rVV10) used 14 vCPU-minutes.", "A calculation may also rest on runs that weren't added for it."]}}